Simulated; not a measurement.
{"formula": "CoSn(PO4)2", "space_group": "P2_1/m", "property": "relaxed structure and formation energy", "method": {"name": "r²SCAN+U (U = 2.3 eV on Co)", "program": "dft", "known_error": "On oxides and halides with a U in our tests, it missed measured formation enthalpies by 0.03 eV per atom and volumes by 1% on average. Its competing phases and elements may have used any of our builds. Put on one zero, their energies agreed within 0.13 meV per atom in nine of ten, but about one magnetic run in fifty ended in another state."}, "notes": ["A learned potential took the relaxation's first steps, and DFT finished it. No distortion of lower symmetry was looked for, except any that an order of spins or orbitals brings, so the crystal may be unstable against one.", "The values with spin–orbit coupling rest on a further run, with no atom moved and the spins started along c. All the others leave it out.", "The hull is built from a list of measured and predicted phases of these elements, in the same method. Most of those were relaxed by a learned potential and then loosely by DFT, which in a few left the potential's cell as it was.", "The energies of the metals with a U, and of O₂, F₂ and Cl₂, each have a shift that is fitted to measured formation enthalpies.", "A label such as P1 counts that element's sites, in the structure's order.", "The formation energy is relative to Co's fitted energy, grey Sn, black P (measured enthalpies usually start from red P or else from white P, which lies higher) and O₂'s fitted energy.", "Its gap is called direct or indirect in the zone of the magnetic cell, which is twice as large as the crystal's primitive cell and folds its bands.", "In our tests on oxides, the gap in r²SCAN with a U missed measured ones by 0.5 eV on average, and was about as often too wide as too narrow.", "r²SCAN+U can choose the wrong magnetic order, or give one to a crystal that really has none."], "caution": "Some of these results are doubtful; see the notes after them.", "structure": {"cell": {"a": 4.89, "b": 5.892, "c": 9.903, "beta": 90.52}, "sites": [["Co", "2e", 0.0776, 0.25, 0.2202], ["Sn", "2e", 0.4354, 0.25, 0.7217], ["P", "2e", 0.6127, 0.25, 0.4095], ["P", "2e", 0.872, 0.25, 0.9094], ["O", "2e", 0.1776, 0.25, 0.8771], ["O", "2e", 0.3097, 0.25, 0.3879], ["O", "2e", 0.6851, 0.25, 0.561], ["O", "2e", 0.8334, 0.25, 0.0587], ["O", "4f", 0.28, 0.5494, 0.1655], ["O", "4f", 0.241, 0.5436, 0.6595]], "relaxed_in": "r²SCAN+U (U = 2.3 eV on Co)", "before_relaxation": {"source": "a calculated one from the Materials Project", "space_group": "P2_1/m", "cell": {"a": 4.976, "b": 6.03, "c": 10.089, "beta": 90.63}, "sites": [["Co", "2e", 0.058, 0.25, 0.2231], ["Sn", "2e", 0.4575, 0.25, 0.7224], ["P", "2e", 0.5906, 0.25, 0.4041], ["P", "2e", 0.8976, 0.25, 0.9055], ["O", "2e", 0.2024, 0.25, 0.8773], ["O", "2e", 0.2892, 0.25, 0.3867], ["O", "2e", 0.6751, 0.25, 0.5528], ["O", "2e", 0.8504, 0.25, 0.0524], ["O", "4f", 0.2514, 0.5523, 0.1702], ["O", "4f", 0.2659, 0.5477, 0.6662]]}}, "values": {"formation_energy_eV_per_atom": -2.168, "energy_above_hull_meV_per_atom": 34, "band_gap_eV": 2.7, "gap_is_direct": false, "least_direct_gap_eV": 2.73, "density_g_per_cm3": 4.28, "volume_Å3_per_atom": 11.89, "magnetic_order": "antiferromagnetic", "kind_of_order_is_decided_in_this_method": true, "net_moment_μB_per_formula_unit": 0.0, "formation_energy_with_spin_orbit_eV_per_atom": -2.166, "band_gap_with_spin_orbit_eV": 2.7, "dimensions_of_bonding": 3, "is_polar": false, "nearest_neighbours_Å": {"P–O": 1.49, "Co–O": 1.99, "Sn–O": 2.0}, "neighbours": {"Co": "6 O at 1.99 to 2.31 Å [CoO₆ octahedron, uneven bonds, angles 63 to 115°]", "Sn": "6 O at 2.00 to 2.13 Å [SnO₆ octahedron, angles 67 to 114°]", "P1 and P2": "4 O at 1.49 to 1.58 Å", "O1 and O3": "1 P at 1.53 to 1.54 Å and 1 Sn at 2.00 to 2.01 Å (P–O–Sn 129 to 142°)", "O2 and O4": "1 P at 1.49 Å and 1 Co at 1.99 to 2.00 Å (P–O–Co 132 to 136°)", "O5 and O6": "1 P at 1.57 to 1.58 Å, 1 Co at 2.10 to 2.31 Å and 1 Sn at 2.07 to 2.13 Å"}, "shortest_distances_of_other_pairs_Å": {"Co–Sn": 3.83}, "lowest_mixture_of_other_formulas": [{"formula": "SnP2O7", "space_group": "P-1", "share_of_atoms": 0.556, "formation_energy_eV_per_atom": -2.341, "structure_is_from": "the Materials Project"}, {"formula": "Co3(PO4)2", "space_group": "P2_1/c", "share_of_atoms": 0.361, "formation_energy_eV_per_atom": -2.041, "structure_is_from": "the Materials Project"}, {"formula": "SnO2", "space_group": "P4_2/mnm", "share_of_atoms": 0.083, "formation_energy_eV_per_atom": -1.968, "structure_is_from": "the Materials Project"}], "energy_above_that_mixture_meV_per_atom": 34}, "notes_on_the_results": {"notes": ["Through its 6 O, Co shares an edge with 1 P, and corners with 4 Sn and 4 P. Through its 6 O, Sn shares an edge with 1 P, and corners with 4 Co and 4 P. Through its 4 O, P1 shares an edge with 1 Co, and corners with 1 Co and 3 Sn. Through its 4 O, P2 shares an edge with 1 Sn, and corners with 3 Co and 1 Sn.", "No other structure of this formula was found to lie lower.", "Occupations of the d shells' natural orbitals, out of 1 for each spin, with U = 2.3 eV on Co: Co, majority 1.00 × 4, 0.99 and minority 1.00, 0.99, 0.12, 0.07, 0.03.", "The electrons with a U may settle in several states, and this is the lowest that a search found in this cell."]}, "run_times": {"relaxation_and_ground_state": ["The learned potential PET-OMat, first guess at the structure, which DFT may not use (24 atoms): 12 s on 4 vCPUs (Intel Xeon).", "r²SCAN+U single point, 11 runs: from 12 s (24 atoms, 36 k-points, light settings) to 77 s (24 atoms, 128 k-points, spin-polarised) on 4 vCPUs, summing to 5.2 min.", "r²SCAN+U single point (24 atoms, 36 k-points, spin-polarised): 3 s on one H100 GPU.", "r²SCAN+U single point, 10 runs (spin-polarised): from 12 s (24 atoms, 40 k-points, light settings) to 68 s (48 atoms, 64 k-points) on 16 vCPUs, summing to 3.5 min.", "r²SCAN+U search for the lowest filling of the orbitals, 2 runs (spin-polarised, light settings): 27 s (48 atoms, 6 k-points) and 3.5 min (24 atoms, 12 k-points) on 4 vCPUs (Intel Xeon 6975P-C).", "r²SCAN+U relaxation (24 atoms, 36 k-points, spin-polarised, 8 steps): 57 s on 4 vCPUs (AMD EPYC 9R45).", "r²SCAN+U single point with band energies, 2 runs (48 atoms, spin-polarised): 26 s (12 k-points, bands at 13 k-points) and 81 s (64 k-points, bands at 103 k-points) on 16 vCPUs.", "r²SCAN+U single point with band energies (48 atoms, 64 k-points, bands at 29 k-points, spin-polarised): 5 s on one H100 GPU.", "r²SCAN+U+SOC single point with band energies (48 atoms, 12 k-points, bands at 13 k-points): 10 min on 16 vCPUs (Intel Xeon).", "Together these used 4.8 vCPU-hours and 8 s of an H100."]}}